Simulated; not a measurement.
{"what": "The passage of one Fe atom through monolayer 1H-WSe₂ with no defect.", "series": ["Metals through monolayer 1H-WSe₂ with no defect (the metal changes)", "Fe through openings in monolayer 1H-WSe₂ (the opening changes)", "Fe through sheets with no defect (the sheet changes)"], "method": "Plane-wave PAW DFT in our DFT code, with a smooth cutoff about 510 eV, Gaussian smearing of 0.01 eV, a dipole correction and a search for lower electronic states at each minimum and top. Structures, and every value that names no other method, are from r²SCAN+rVV10 on Γ alone, at its own lattice constant. The values of HSE06+rVV10, rev-vdW-DF2, RPBE are single points at those structures, and not their own minima or saddles. HSE06's rVV10 has our DFT code's own fitted damping. RPBE has no dispersion. Each value under energies includes the change that r²SCAN+rVV10 gave on a Γ-centred 3×3 k-mesh. The periodic cell is neutral, with one guest, and the sheet free-standing, with no substrate, metal film or field. Energies are static, with no zero-point or thermal terms, and with collinear spin and no spin–orbit coupling.", "search": "The learned potential PET-MAD-S 1.6 proposed the structures: it dropped the atom on up to ten spots of each face (or of one, where they're alike) and put it at 16 random places in the sheet, all within 2.5 Å of the cell's middle, and relaxed 8 ways through, of which 2 had their minima relaxed in DFT. The minima and tops given here were then relaxed in r²SCAN+rVV10, with every atom free and the cell fixed, the tops by a climbing elastic band. The atom was also dropped on any of the usual sites that those lacked, and straight over the potential's best landing, in r²SCAN+rVV10 itself. The path is the lowest over all those hops, which may be joined through copies by symmetry. Hops that looked far lower than the highest weren't climbed. No path was tried on which the atom stays behind in place of one of the sheet's, so a lower route may exist.", "lab_check": "The barriers are unchecked, as we found no measured one for a metal's passage through a known opening. Against related measurements, mostly on supported sheets or bulk crystals, r²SCAN+rVV10 missed two of our marks. Taking a top under the free atom's energy plus 0.3 eV as passable, it gave 4 of 5 reported outcomes (3 of them inferred with DFT's help), but not the only one that was blocked, Au at bilayer silica. For K on graphene it gave a binding 46% (0.46 eV) stronger, and a height just over 7% lower, than those on graphite, against marks of 25% and 7%. It met our marks on 6 bond lengths in graphene's holes (1.2% off on average; 4 are EXAFS fits of N-doped carbon powders) and on adatoms' sites and magnetism (5 of 6 right, but not Co's site).", "known_errors": "The search can miss a lower path or minimum. A second one, with other random starts and twice the effort, moved 5 of 58 random cases' barriers by over 0.1 eV: one down by 0.4 eV (53%), and four up by 8 to 14%. Another learned potential led DFT to a barrier over 0.1 eV lower in 2 of 27 (by 4 to 5%), and to such a deeper minimum in 1 of 28 (by 7% of its binding). Cells about twice as large moved 10 barriers by 0.05 eV on average (1.5% of their mean, but 45% of the smallest), and their binding energies by up to 7%, though the cases that depend most on the k-mesh weren't among them. In 4 cases VASP, on the same structures, differed by up to 0.02 eV in the barrier (at most 8%) and up to 0.13 eV in the binding energy (29% of that one).", "definitions": "A minimum counts if the guest has pulled none of the sheet's atoms from its place, or else only where no other was found. A landing is the lowest such one that an atom dropped from that side relaxed into, which can lie within the sheet, or at which the proposed paths stopped at over 2.2 Å from the middle on that side, if the way from there has the same top. A barrier is the path's top over that landing, so it leaves out the energy to get away again afterwards. The binding energy is the free atom's and the empty sheet's, less that of the deepest minimum that counts, which needn't lie on the path. A height is over the sheet's middle plane, as that lies about the atom. The solid metal is bcc Fe.", "doubts": ["Some of these results are doubtful; see the notes after them."], "empty_sheet": {"cell": "W27Se54", "unstrained_lattice_constant_A": 3.299, "faces_are_alike": true, "widest_straight_channel_radius_to_the_nuclei_A": 1.9, "cell_moment_muB": {"r²SCAN+rVV10": 0.0, "HSE06+rVV10": 0.0, "rev-vdW-DF2": 0.0, "RPBE": 0.0}, "highest_filled_and_lowest_empty_level_from_the_upper_vacuum_eV": {"r²SCAN+rVV10": [-5.34, -3.64], "HSE06+rVV10": [-5.56, -3.5]}}, "free_atom_moment_muB": {"r²SCAN+rVV10": 4.0, "HSE06+rVV10": 4.0, "rev-vdW-DF2": 4.0, "RPBE": 4.0}, "outcome": "In r²SCAN+rVV10 the cell's moment is 2 μB at the upper landing and 4 at the top, so the barrier assumes that the spin changes freely on the way.", "energies": {"barrier_from_above_eV": {"r²SCAN+rVV10": 0.8, "HSE06+rVV10": 0.43, "rev-vdW-DF2": 0.93, "RPBE": 0.88}, "binding_energy_eV": {"r²SCAN+rVV10": 1.29, "HSE06+rVV10": 0.35, "rev-vdW-DF2": 1.53, "RPBE": 0.83}, "top_over_the_free_atom_eV": {"r²SCAN+rVV10": -0.48, "HSE06+rVV10": 0.09, "rev-vdW-DF2": -0.6, "RPBE": 0.06}, "deepest_minimum_over_the_solid_metal_eV": {"r²SCAN+rVV10": 3.6}, "top_over_the_solid_metal_eV": {"r²SCAN+rVV10": 4.4}}, "agreement": {"barrier_from_above": "The 4 functionals span 0.50 eV (62% of r²SCAN+rVV10's value), and agree on the sign.", "binding_energy": "The 4 functionals span 1.18 eV (91% of r²SCAN+rVV10's value), and agree on the sign.", "top_over_the_free_atom": "The 4 functionals span 0.69 eV (144% of r²SCAN+rVV10's value), and differ in sign."}, "rates": {"about": "log₁₀ of the passages a second of an atom at the upper landing, by Arrhenius's law with an assumed, and not calculated, attempt frequency of 10¹³ per second. It leaves out getting away on the far side, and the atom's leaving by easier ways.", "at_100_C": {"r²SCAN+rVV10": 2.2, "HSE06+rVV10": 7.2, "rev-vdW-DF2": 0.4, "RPBE": 1.1, "spread_in_decades": 6.8}, "at_400_C": {"r²SCAN+rVV10": 7.0, "HSE06+rVV10": 9.8, "rev-vdW-DF2": 6.0, "RPBE": 6.4, "spread_in_decades": 3.7}}, "landing_from_above": {"height_A": 2.6, "nearest_neighbours_A": {"Se": [2.25, 2.25, 2.26], "W": [2.59]}, "guest_hirshfeld_moment_muB": 2.35, "guest_bader_charge_e": 0.52, "largest_move_of_a_sheet_atom_A": 0.2, "cell_moment_muB": {"r²SCAN+rVV10": 2.0, "HSE06+rVV10": 2.0, "rev-vdW-DF2": 2.0, "RPBE": 2.0}, "highest_filled_and_lowest_empty_level_from_the_upper_vacuum_eV": {"r²SCAN+rVV10": [-4.41, -3.49], "HSE06+rVV10": [-4.58, -3.34]}}, "top_of_the_path": {"height_A": 2.93, "nearest_neighbours_A": {"Se": [2.24, 2.24]}, "guest_hirshfeld_moment_muB": 3.34, "guest_bader_charge_e": 0.47, "largest_move_of_a_sheet_atom_A": 0.18, "cell_moment_muB": {"r²SCAN+rVV10": 4.0, "HSE06+rVV10": 4.0, "rev-vdW-DF2": 2.0, "RPBE": 2.0}, "highest_filled_and_lowest_empty_level_from_the_upper_vacuum_eV": {"r²SCAN+rVV10": [-4.06, -3.65], "HSE06+rVV10": [-3.99, -3.48]}, "energy_of_bending_the_sheet_alone_eV": 0.29}, "path": {"about": "From above to below, in r²SCAN+rVV10, without the finer mesh. Energies count from the landing from above, and the images' include the smearing's entropy.", "steps": [{"minimum_eV": 0.0, "height_A": 2.6, "nearest_neighbours_A": {"Se": [2.25, 2.25, 2.26], "W": [2.59]}}, {"hop": "climbed", "top_eV": 0.82, "images_height_A": [2.6, 2.93, 2.43, 1.7, 1.15], "images_eV": [0.0, 0.95, 0.47, 0.44, 0.27], "images_cell_moment_muB": [2.0, 2.0, 2.0, 2.0, 2.0]}, {"minimum_eV": 0.27, "height_A": 1.15, "nearest_neighbours_A": {"Se": [2.21, 2.28, 2.28], "W": [2.34, 2.36, 2.49]}}, {"hop": "climbed", "top_eV": 0.33, "images_height_A": [1.15, 0.85, 0.53, 0.39, 0.01], "images_eV": [0.27, 0.33, 0.22, 0.23, 0.29], "images_cell_moment_muB": [2.0, 2.0, 2.0, 2.0, 2.0], "its_dips_relaxed": [{"minimum_eV": 0.22, "height_A": 0.56, "nearest_neighbours_A": {"W": [2.31, 2.31, 2.32], "Se": [2.33, 2.33, 2.33]}}]}, {"minimum_eV": 0.29, "height_A": 0.01, "nearest_neighbours_A": {"W": [2.3, 2.3, 2.3], "Se": [2.5, 2.5, 2.5, 2.5, 2.5, 2.5]}}, {"hop": "a copy of another by symmetry", "top_eV": 0.33, "images_height_A": [-0.01, -0.39, -0.53, -0.85, -1.15], "images_eV": [0.29, 0.23, 0.22, 0.33, 0.27], "images_cell_moment_muB": [2.0, 2.0, 2.0, 2.0, 2.0], "its_dips_relaxed": [{"minimum_eV": 0.22, "height_A": -0.56, "nearest_neighbours_A": {"W": [2.31, 2.31, 2.32], "Se": [2.33, 2.33, 2.33]}}]}, {"minimum_eV": 0.27, "height_A": -1.15, "nearest_neighbours_A": {"Se": [2.21, 2.28, 2.28], "W": [2.34, 2.36, 2.49]}}, {"hop": "a copy of another by symmetry", "top_eV": 0.82, "images_height_A": [-1.15, -1.7, -2.43, -2.93, -2.6], "images_eV": [0.27, 0.44, 0.47, 0.95, 0.0], "images_cell_moment_muB": [2.0, 2.0, 2.0, 2.0, 2.0]}, {"minimum_eV": 0.0, "height_A": -2.6, "nearest_neighbours_A": {"Se": [2.25, 2.25, 2.26], "W": [2.59]}}]}, "structures": {"about": "Cartesian positions in Å, from r²SCAN+rVV10, of the guest and of 24 of the sheet's atoms about its way.", "cell": [[14.846, 8.572, 0.0], [-14.846, 8.572, 0.0], [0.0, 0.0, 17.0]], "empty": ["W 3.30 1.90 0.00", "Se -3.30 3.81 1.67", "Se -3.30 3.81 -1.67", "W 0.00 1.90 0.00", "Se 1.65 0.95 1.67", "Se 1.65 0.95 -1.67", "W -1.65 4.76 0.00", "Se 0.00 3.81 1.67", "Se 0.00 3.81 -1.67", "W 1.65 4.76 0.00", "Se 3.30 3.81 1.67", "Se 3.30 3.81 -1.67", "W 0.00 -3.81 0.00", "W -1.65 -0.95 0.00", "Se 0.00 -1.90 1.67", "Se 0.00 -1.90 -1.67", "W 1.65 -0.95 0.00", "Se 3.30 -1.90 1.67", "Se 3.30 -1.90 -1.67", "Se -3.30 -1.90 1.67", "Se -3.30 -1.90 -1.67", "W -3.30 1.90 0.00", "Se -1.65 0.95 1.67", "Se -1.65 0.95 -1.67"], "landing_from_above": ["Fe 0.00 1.90 2.69", "W 3.32 1.93 0.02", "Se -3.32 3.82 1.69", "Se -3.30 3.81 -1.66", "W 0.00 1.90 0.10", "Se 1.79 0.87 1.79", "Se 1.63 0.97 -1.59", "W -1.68 4.77 0.02", "Se 0.00 3.97 1.79", "Se 0.00 3.78 -1.59", "W 1.68 4.77 0.02", "Se 3.32 3.82 1.69", "Se 3.30 3.81 -1.66", "W 0.00 -3.81 0.00", "W -1.64 -0.98 0.02", "Se 0.00 -1.93 1.69", "Se 0.00 -1.90 -1.66", "W 1.64 -0.98 0.02", "Se 3.32 -1.93 1.66", "Se 3.29 -1.90 -1.67", "Se -3.32 -1.93 1.66", "Se -3.29 -1.90 -1.67", "W -3.32 1.92 0.02", "Se -1.79 0.87 1.79", "Se -1.63 0.97 -1.59"], "top_of_the_path": ["Fe 0.00 0.61 2.97", "W 3.35 1.93 -0.01", "Se -3.33 3.83 1.67", "Se -3.30 3.83 -1.67", "W 0.00 1.85 0.07", "Se 1.82 0.93 1.71", "Se 1.66 0.96 -1.62", "W -1.66 4.75 0.02", "Se 0.00 3.78 1.71", "Se 0.00 3.75 -1.60", "W 1.66 4.75 0.02", "Se 3.33 3.83 1.67", "Se 3.30 3.83 -1.67", "W 0.00 -3.80 0.01", "W -1.68 -0.95 0.03", "Se 0.00 -1.85 1.75", "Se 0.00 -1.88 -1.63", "W 1.68 -0.95 0.03", "Se 3.33 -1.92 1.67", "Se 3.29 -1.90 -1.67", "Se -3.33 -1.92 1.67", "Se -3.29 -1.90 -1.67", "W -3.35 1.93 -0.01", "Se -1.82 0.93 1.71", "Se -1.66 0.96 -1.62"]}, "notes_on_the_results": {"doubts": ["At the top an electronic state lies 0.13 eV under the one that the band followed. Its energy is given, though the structure isn't that state's own saddle."]}, "run_times": ["relaxation with r²SCAN+rVV10 in our DFT code (3 atoms): 8 s on 8 vCPUs (AMD EPYC).", "starting structures, relaxed by the learned potential PET-MAD-S 1.6 (81 atoms): 38 s on 4 vCPUs (AMD EPYC).", "r²SCAN+rVV10 relaxations in our DFT code, with searches for lower electronic states, 12 runs (81 to 82 atoms): 138 to 1,948 s each on 16 vCPUs (AMD EPYC, Intel Xeon).", "a search for resting places and paths, by the learned potential PET-MAD-S 1.6 (82 atoms): 1,038 s on 8 vCPUs (AMD EPYC).", "r²SCAN+rVV10 climbing elastic band in our DFT code, with a search for lower electronic states at its top, 5 runs (82 atoms): 2,254 to 4,499 s each on 16 vCPUs (AMD EPYC).", "single points in our DFT code, with searches for lower electronic states, by r²SCAN+rVV10, rev-vdW-DF2, RPBE, 4 runs (1 to 82 atoms): 396 to 1,729 s each on 16 vCPUs (AMD EPYC).", "HSE06+rVV10 single point in our DFT code, started from r²SCAN+rVV10's, with searches for lower electronic states, 4 runs (1 to 82 atoms): 28 to 105 s each on one H200.", "single points in our DFT code, with searches for lower electronic states, by r²SCAN+rVV10 (81 atoms): 415 s on 16 vCPUs (AMD EPYC).", "r²SCAN+rVV10 relaxation of the solid metal in our DFT code (1 atoms): 9 s on 8 vCPUs (AMD EPYC)."]}